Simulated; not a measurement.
{"formula": "CaCu2O4", "space_group": "I4_1/a", "property": "pair of antisites", "of": {"defect": "Ca and Cu on each other's sites", "charge": 0}, "method": {"name": "r²SCAN supercell, relaxed in a fixed cell", "program": "dft", "known_error": "It wasn't checked against measurement; in our tests larger cells changed it by up to 0.52 eV, and may change it by more where the two atoms aren't neighbours or leave their sites."}, "notes": ["Two nearby atoms of unlike elements, from among Ca and Cu, were exchanged in a supercell of 84 atoms that repeats every 10.2 Å, and all atoms were relaxed in the fixed cell.", "Only the neutral defect was calculated, though in a crystal with a gap a charged one may cost less.", "The remaining notes are on the crystal's structure and ground state.", "In our tests on oxides and fluorides of Cu or Ag that is beyond divalent, the gap in r²SCAN was typically 45 to 65% narrower than HSE06's, which may itself be too wide."], "caution": "The crystal's structure or ground state is in some doubt; see the notes after the results.", "structure": {"origin_choice": 2, "cell": {"a": 5.706, "c": 9.391}, "sites": [["Ca", "4a", 0, 0.25, 0.125], ["Cu", "8d", 0, 0, 0.5], ["O", "16f", 0.1423, 0.0246, 0.3257]], "relaxed_in": "r²SCAN", "starting_structure": "a calculated one from the Materials Project"}, "values": {"energy_to_exchange_two_nearby_atoms_eV": 4.27}, "ground_state": {"method": "r²SCAN", "program": "dft", "energy_above_hull_meV_per_atom": 0, "magnetic_order": "none"}, "notes_on_the_results": {"notes": ["The cheapest pair is Ca–Cu (3.40 Å), whose exchange takes 4.27 eV.", "The mean distance to the atoms that were nearest to each site goes from 2.44 to 2.30 Å with Cu on Ca's site (8 O, which end at 1.94 to 2.80 Å) and from 1.83 to 2.20 Å with Ca on Cu's site (4 O). Those atoms are each site's nearest before the swap, and needn't be so afterwards. The distances that shorten by 0.4 Å or more, to under 3.6 Å, are 2 Cu–O from 2.44 to 1.97 Å, 1 Cu–O from 3.87 to 3.47 Å, 1 O–O from 3.04 to 2.61 Å, 2 O–O from 3.19 to 2.75 Å and 2 O–O from 3.54 to 3.01 Å. One O atom moves by 0.6 Å.", "The exchanged atoms' moments: Cu +0.9 μB, against +0.0 on its own site. Each is counted in a sphere whose size follows the atom's shortest bond, so part of a change can come from that. It has a moment of 2.00 μB. The crystal's gap in r²SCAN is 0.97 eV, and the swap leaves 1.0 empty states in it, about 0.5 eV above the valence band. Further empty levels lie down to about 0.1 eV under the conduction band, and its filled levels lie up to about 0.2 eV above the valence band.", "A learned potential (PET-OMat) gave DFT its first guesses, and found no other low minimum by pushing the atoms around this pair, leaving aside any in which it goes back. Also relaxed: Ca–Cu (3.80 Å), 0.17 eV higher.", "The remaining notes are on the crystal's structure and ground state.", "Learned potentials relaxed some other structures of this formula and put them higher, and DFT didn't calculate them, so one may still be lower."]}, "run_times": {"this_property": ["The learned potential PET-OMat, relaxations of a supercell with an antisite pair (84 atoms, 2 defect positions): 65 s on 16 vCPUs (AMD EPYC).", "r²SCAN relaxation in a fixed cell, 5 runs (84 atoms, 12 k-points): from 51 s (5 steps) to 2.9 min (spin-polarised, 5 steps) on 16 vCPUs (AMD EPYC), summing to 8.6 min.", "r²SCAN single point, 3 runs (84 atoms, spin-polarised): from 79 s (12 k-points) to 4.2 min (48 k-points) on 16 vCPUs (AMD EPYC), summing to 7.0 min.", "r²SCAN single point, 2 runs (14 atoms): 18 s (72 k-points) and 32 s (288 k-points) on 4 vCPUs (AMD EPYC).", "Together these used 4.5 vCPU-hours.", "Its runs, timed or not, include those on the perfect crystal."]}}